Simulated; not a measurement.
{"formula": "MnS2", "space_group": "Pmn2_1", "property": "magnetic ground state among collinear orders", "method": {"name": "r²SCAN+rVV10", "program": "dft", "known_error": "On insulators without a U in our tests, it told rightly whether a magnet has a net moment or is an antiferromagnet in 124 of 135, missed measured ordered moments by 0.4 μB on average, and gave an order to 9 of 22 that really have none. Its competing phases and elements may have used any of our builds. Put on one zero, their energies agreed within 0.13 meV per atom in nine of ten, but about one magnetic run in fifty ended in another state."}, "notes": ["The moments are spins alone, and a site's is that within a sphere whose radius is about 0.4 of its atom's shortest bond.", "A label such as Mn2 counts that element's sites, in the structure's order.", "Without a U, the gap in r²SCAN+rVV10 of a compound with moments on an open d shell can be several times too narrow."], "caution": "Some of these results are doubtful; see the notes after them.", "values": {"magnetic_order": "antiferromagnetic", "kind_of_order_is_decided_in_this_method": true, "net_moment_μB_per_formula_unit": 0.0, "site_moments_μB": {"Mn2": [2.93, -2.93], "Mn1": [2.92, -2.92], "S1": [0.12, -0.12], "S3": [0.12, -0.12]}, "list_of_orders": [{"order": "the ground state's order (spins opposed in all of the Mn1–Mn2 pairs at 3.28 Å, none at 3.37 Å and all of the Mn1–Mn1 pairs at 6.01 Å)", "energy_meV_per_magnetic_atom": -11.9}, {"order": "spins opposed in all of the Mn1–Mn2 pairs at 3.28 Å, none at 3.37 Å and none of the Mn1–Mn1 pairs at 6.01 Å", "energy_meV_per_magnetic_atom": -10.9}, {"order": "parallel spins", "energy_meV_per_magnetic_atom": 0}]}, "structure": {"cell": {"a": 3.345, "b": 5.75, "c": 11.4}, "sites": [["Mn", "2a", 0, -0.0768, 0], ["Mn", "2a", 0, 0.5852, 0.4989], ["S", "2a", 0, 0.2465, 0.3856], ["S", "2a", 0, 0.2535, 0.8812], ["S", "2a", 0, 0.5844, 0.113], ["S", "2a", 0, 0.9153, 0.6174]], "relaxed_in": "r²SCAN+rVV10", "starting_structure": "a calculated one from the Open Quantum Materials Database"}, "ground_state": {"method": "r²SCAN+rVV10", "program": "dft", "energy_above_hull_meV_per_atom": 0}, "notes_on_the_results": {"notes": ["By their coarse meshes of k-points, the list's energies can be several meV off.", "The crystal's relaxation moved far from the starting structure.", "Spins are opposed in all of the Mn1–Mn2 pairs at 3.28 Å and in none of the Mn1–Mn1 pairs at 3.35 Å.", "This is the lowest state found from 37 collinear starts. The list's distances and energies, per Mn, are from rougher runs with fewer k-points, on one structure close to the final one. With the two compared states relaxed and with the full k-points, this state lies 2.1 meV per Mn below parallel spins. The list leaves out further states, from +2.0 up."]}}